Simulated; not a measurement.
{"formula": "Mg2ZnTeO6", "space_group": "R3", "property": "Seebeck coefficient against doping and temperature", "of": {"carriers": "holes"}, "method": {"name": "Boltzmann equation at a constant relaxation time, on r²SCAN's bands with spin–orbit coupling", "program": "The DFT code and BoltzTraP2 26.3.1", "known_error": "In our only tests with gaps over 1 eV in r²SCAN, on three oxides and TiCoSb, whose gaps reach 2.2 eV, it fell short of all 14 measured coefficients, typically by a third."}, "notes": ["BoltzTraP2 interpolated the bands from 159 k-points that symmetry leaves distinct, and misses further points near the edges by about 1 meV.", "Each mass is that of one parabolic band with as many holes and the same conductivity or Seebeck coefficient.", "The values without an axis are for grains of all orientations side by side.", "While one sign of carrier conducts, the coefficient depends on how the relaxation time changes with energy, and not on its length. The second set of values has scattering in proportion to the density of states, which in doped crystals missed measurements by more, nearly always falling short, and sometimes had the wrong sign.", "Doping only moves the Fermi level in the static crystal's bands, which is crude at 10²¹ per cm³. Phonon drag and polarons are left out, and whether the crystal can be so doped or so heated isn't calculated.", "The remaining notes are on the crystal's structure and ground state.", "The gap in r²SCAN is typically 20 to 30% too narrow, by our tests."], "caution": "Some of these results are doubtful; see the notes after them.", "values": {"net_doping_per_cm3": [1e+18, 1e+19, 1e+20, 1e+21], "seebeck_coefficient_microvolt_per_K": {"300 K": [728, 530, 337, 172], "600 K": [822, 624, 426, 232], "900 K": [860, 661, 463, 265]}, "seebeck_coefficient_with_scattering_by_density_of_states_microvolt_per_K": {"300 K": [615, 418, 226, 70], "600 K": [741, 542, 346, 160], "900 K": [807, 608, 410, 218]}, "seebeck_coefficient_by_axis_microvolt_per_K": {"a": {"300 K": [734, 537, 344, 182], "600 K": [828, 630, 432, 237], "900 K": [863, 665, 466, 268]}, "c": {"300 K": [720, 522, 328, 160], "600 K": [815, 616, 419, 225], "900 K": [855, 656, 458, 261]}}, "conductivity_over_relaxation_time_1e18_per_ohm_m_s": {"300 K": [0.009, 0.09, 0.88, 7.9], "600 K": [0.0057, 0.057, 0.57, 5.3], "900 K": [0.0041, 0.041, 0.4, 3.8]}, "conductivity_over_relaxation_time_by_axis_1e18_per_ohm_m_s": {"a": {"300 K": [0.0071, 0.071, 0.7, 6.4], "600 K": [0.0048, 0.048, 0.48, 4.5], "900 K": [0.0035, 0.035, 0.35, 3.3]}, "c": {"300 K": [0.013, 0.13, 1.3, 11], "600 K": [0.0075, 0.075, 0.75, 6.8], "900 K": [0.0052, 0.052, 0.52, 4.9]}}, "fermi_level_below_the_valence_band_top_eV": {"300 K": [-0.14, -0.08, -0.02, 0.05], "600 K": [-0.37, -0.25, -0.13, -0.01], "900 K": [-0.62, -0.44, -0.26, -0.08]}, "conductivity_mass_in_electron_masses": {"300 K": [3.1, 3.1, 3.2, 3.6], "600 K": [4.9, 4.9, 5.0, 5.4], "900 K": [7.0, 7.0, 7.0, 7.4]}, "seebeck_mass_in_electron_masses": {"300 K": [6.1, 6.1, 6.3, 7.5], "600 K": [6.4, 6.4, 6.4, 6.3], "900 K": [5.7, 5.7, 5.7, 5.5]}, "highest_power_factor_over_relaxation_time_1e10_W_per_m_K2_s": {"300 K": 23, "600 K": 28, "900 K": 27}, "doping_at_that_power_factor_per_cm3": {"300 K": 1e+21, "600 K": 1e+21, "900 K": 1e+21}, "seebeck_coefficient_at_that_power_factor_microvolt_per_K": {"300 K": 172, "600 K": 232, "900 K": 265}, "gap_of_these_bands_eV": 2.99}, "structure": {"cell": {"a": 5.161, "c": 13.894}, "sites": [["Mg", "3a", 0, 0, 0], ["Mg", "3a", 0, 0, 0.49], ["Zn", "3a", 0, 0, 0.2162], ["Te", "3a", 0, 0, 0.6953], ["O", "9b", 0.001, 0.7099, 0.6043], ["O", "9b", 0.0299, 0.3351, 0.7639]], "relaxed_in": "r²SCAN", "starting_structure": "a calculated one from the Alexandria database"}, "ground_state": {"method": "r²SCAN", "program": "dft", "energy_above_hull_meV_per_atom": 25, "magnetic_order": "none"}, "notes_on_the_results": {"notes": ["The bands have a gap of 2.99 eV, against a gap of 2.99 eV without spin–orbit coupling.", "Within 0.3 eV of their top, the valence bands have maxima at a point near k = (0, 0, 0.61) (2 valleys), at the zone-boundary point k = (0, 0.5, 1) (3 valleys, 0.08 eV lower), at the zone-boundary point k = (0, 0, 1.5) (one valley, 0.23 eV lower) and at a point near k = (0.14, 0.43, 0.18) (6 valleys, in one spin–orbit branch, 0.29 eV lower). Here k is in the reciprocal axes of the conventional cell. Valleys with a barrier of under 15 meV between them count as one. Where the coupling parts the spins, a valley that is named for a point may lie beside it.", "The highest power factor is sought among the dopings of 10¹⁷ to 10²¹ per cm³ that give the coefficient the carriers' own sign, and leave the Fermi level within 0.5 eV of the gap. At 300, 600 and 900 K it is still rising at one of those limits."]}, "run_times": {"this_property": ["r²SCAN+SOC single point with band energies, 3 runs (10 atoms, 98 k-points): from 6 s (bands at 28 k-points) to 9 s (bands at 60 k-points) on 16 vCPUs (AMD EPYC), summing to 23 s.", "BoltzTraP2, band interpolation and Boltzmann transport (10 atoms, 16 bands, 159 irreducible k-points): 10 s on 4 vCPUs (AMD EPYC).", "BoltzTraP2, band interpolation and search for valleys (10 atoms, 16 bands, 159 irreducible k-points): 4 s on 4 vCPUs (AMD EPYC).", "Together these used 7.1 vCPU-minutes."]}}